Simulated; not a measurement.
{"title": "V dissolved in Hf", "series": ["Guests in Hf, on the host's site", "V in elemental metals, on the host's site"], "method": "Plane-wave PAW DFT in our DFT code, in a neutral periodic cell of the ideal crystal, of fixed size, at 0 K, with no zero-point energy or spin–orbit coupling. The learned potential PET-MAD-S 1.6 proposed starting structures, and gives none of the values. r²SCAN relaxed them with quicker settings: a 2×2×2 k-mesh, a smearing of 0.2 eV, coarser grids, larger cores for a host's late metals, and plane waves that fade out around 390 eV. r²SCAN's energies are single points at those structures, on a 5×5×5 mesh (interpolated from a coarser one) with that cutoff at 390 eV and a search for lower electronic and magnetic states, and are extrapolated from a smearing of 0.1 eV to none. PBEsol, RPBE and optB86b-vdW gave single points on the coarse mesh, with spin only where r²SCAN has moments and with those structures stretched to each one's own lattice, and take r²SCAN's correction for the mesh.", "definitions": "A solution energy is that of putting one guest atom in the crystal, and is positive where that costs energy. The guest comes from body-centred cubic V. A removed host atom joins the host. A relaxation volume is by how much the defect would swell the crystal at a fixed shape (which the bulk modulus also assumes), from the cell's pressure. The strain energy is roughly what that swelling would take off the solution energy, and hasn't been taken off. A route's highest saddle includes the making of any vacancy, and so is its activation energy in equilibrium, along its easiest direction. Routes and sites that aren't listed aren't compared, and may be lower.", "known_errors": "These solution energies haven't been checked against measurements. In metals, solutes' activation energies by vacancies were on average 6% off the measured ones, and their differences 74%. That misses our mark for the differences. In tests, a final mesh 1.6 times as dense moved 9 solution energies by 0.03 eV on average (0.9% of their size, and 0.06 eV at most). Cells of twice the size moved 15 solution energies by 0.05 eV on average (1.4% of their size, and 0.19 eV at most). VASP in our DFT code's place moved 9 solution energies by 0.01 eV on average (0.3% of their size, and 0.03 eV at most).", "host": {"name": "Hf", "structure": "hexagonal close-packed", "space_group": "P6_3/mmc (194)", "r²SCAN lattice constants, Å": [3.199, 3.199, 5.047], "r²SCAN bulk modulus, GPa": 110, "supercell": "96 sites, at least 12.79 Å from their images"}, "sites": {"on the Hf site": {"solution energy, eV": {"r²SCAN": 0.76, "PBEsol": 1.08, "RPBE": 0.9, "optB86b-vdW": 1.03}, "agreement": "r²SCAN, PBEsol, RPBE and optB86b-vdW put it from 0.76 to 1.08 eV, a spread of 42% of r²SCAN's value.", "in r²SCAN": {"guest's nearest atoms' distances, Å": {"Hf": [2.99, 3.0, 3.03, 3.03, 3.03, 3.03, 3.19, 3.2, 3.21, 3.21, 3.34, 3.35]}, "guest's moment, μB": 2.25, "relaxation volume, Å³": -5.9, "those distances in the perfect crystal, Å": {"Hf": [3.13, 3.13, 3.13, 3.13, 3.13, 3.13, 3.2, 3.2, 3.2, 3.2, 3.2, 3.2]}, "guest's distance from the site, Å": 0.22, "largest move of a host atom, Å": 0.06, "strain energy of the fixed cell, eV": 0.01, "atoms around the guest (x y z from it, Å)": "Hf -1.59 -2.54 0.00; Hf 1.59 -2.55 0.00; Hf -1.59 -0.68 2.50; Hf -1.59 -0.68 -2.50; Hf 1.59 -0.68 2.50; Hf 1.59 -0.68 -2.50; Hf 3.18 0.25 0.00; Hf -3.19 0.25 0.00; Hf 0.00 2.03 2.49; Hf 0.00 2.03 -2.49; Hf 1.60 2.93 0.00; Hf -1.61 2.94 0.00"}}}, "compared": {"each route's highest saddle over the guest on its lowest site, eV": {"by vacancies": {"r²SCAN": 3.2, "PBEsol": 3.07, "RPBE": 2.91, "optB86b-vdW": 3.02}}}, "run_times": ["r²SCAN relaxation of the perfect supercell, in our DFT code (96 atoms): 105 s on 16 vCPUs (AMD EPYC).", "r²SCAN single points at the full cutoff, on the fine mesh with a search for lower electronic states, and on the coarse mesh, in our DFT code (96 atoms): 1,167 s on 32 vCPUs (AMD EPYC).", "single points in PBEsol, RPBE, optB86b-vdW, in our DFT code (96 atoms): 333 s on 8 vCPUs (AMD EPYC).", "relaxations of a reference crystal or molecule in each functional, in our DFT code, 4 runs (1 to 2 atoms): 5 to 14 s each on 8 vCPUs (AMD EPYC).", "a search for single sites' forms with the learned potential PET-MAD-S 1.6, which only proposes structures (96 atoms): 43 s on 4 vCPUs (AMD EPYC).", "r²SCAN relaxations of one site, in our DFT code (96 atoms): 1,182 s on 8 vCPUs (AMD EPYC 9755).", "r²SCAN single points at the full cutoff, on the fine mesh with a search for lower electronic states, and on the coarse mesh, in our DFT code (96 atoms): 59 s on one H100.", "single points in PBEsol, RPBE, optB86b-vdW, in our DFT code (96 atoms): 55 s on one H100."]}